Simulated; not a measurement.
{"formula": "Ca3BiN", "space_group": "Pm-3m", "property": "lattice thermal conductivity", "of": {"temperature_K": 600}, "method": {"name": "the phonons' Boltzmann equation with three-phonon, four-phonon and isotope scattering, and wave-like tunnelling between branches, on forces from r²SCAN", "program": "The DFT code, phono3py 4.13 and FourPhonon 1.3, with our own scripts for the force constants", "known_error": "In our test of r²SCAN near 300 K on 7 crystals with such strongly damped phonons, it was typically a factor of 1.4 from the measured value, and mostly too low."}, "notes": ["The conductivity is a mean over directions, for the perfect lattice as it is at 0 K, whether or not that survives to this temperature.", "The force constants were fitted to the forces in 74 randomly displaced supercells, with Born charges found by perturbation theory with r²SCAN.", "The strongest bonds set the cubic forces' share, which says little of a loosely held atom.", "The carriers' medians are weighted by the heat that each mode carries, and that of the free path needn't be the product of the other two. These medians follow whichever modes still carry the heat, so more scattering can raise them.", "Branches are counted from the lowest at each wavevector.", "The phonons' mesh has 2,197 wavevectors, and a listed mode's share of the heat is that of all its equivalent wavevectors together. The modes nearest Γ also stand for the longer waves that the mesh misses, so their shares, and those of the lowest frequencies, depend on the mesh.", "Tunnelling between branches is in the conductivity, and is left out of the shares of the heat and of the medians.", "The grains' walls are taken to scatter every phonon.", "Wavevectors q are in the reciprocal axes of the conventional cell.", "The vibrations are calculated without spin–orbit coupling, which can shift them with such heavy atoms.", "The remaining notes are on the crystal's structure and ground state.", "The ground state's two gaps alone don't show whether spin–orbit coupling has inverted the bands.", "Without spin–orbit coupling, the gap in r²SCAN of a compound of Pb, Bi or Po can be far wider than the real one, as it is in PbTe and Bi₂Te₃.", "With spin–orbit coupling a gap in r²SCAN is usually too narrow, unless the bands are inverted, so it needn't be nearer the real one than the gap without."], "caution": "Some of these results are doubtful; see the notes after them.", "values": {"conductivity_W_per_m_K": 2.5, "isotopically_pure_conductivity_W_per_m_K": 2.6, "conductivity_in_100_nm_grains_W_per_m_K": 2.1, "frequency_below_which_heat_is_carried_in_100_nm_grains_cm-1": {"50%": 114, "90%": 304}, "percent_of_heat_by_the_lowest_three_branches_in_100_nm_grains": 41, "lattice_thermal_diffusivity_mm2_per_s": 1.5, "isochoric_heat_capacity_MJ_per_m3_K": 1.74, "heat_carriers": {"median_free_path_nm": 3.8, "median_speed_km_per_s": 2.6, "median_lifetime_ps": 3.3, "percent_of_heat_capacity_that_carries_half_the_heat": 4.9}, "frequency_below_which_heat_is_carried_cm-1": {"50%": 69, "90%": 274}, "percent_of_heat_by_frequency_cm-1": {"0 to 50": 37, "50 to 100": 16, "100 to 150": 17, "150 to 200": 10, "200 to 250": 8, "250 to 300": 3, "300 to 350": 3, "over 350": 5}, "percent_of_heat_by_branch": {"1": 14, "2": 20, "3": 18, "4": 4, "5": 6, "6": 7, "7 to 15": 31}, "modes_that_carry_the_most_heat": [{"branch": 3, "at": "q = (1/13, 1/13, 0)", "equivalent_wavevectors": 12, "frequency_cm-1": 36, "speed_km_per_s": 4.3, "lifetime_ps": 19, "percent_of_heat": 4.8}, {"branch": 2, "at": "q = (1/13, 0, 0)", "equivalent_wavevectors": 6, "frequency_cm-1": 17, "speed_km_per_s": 3.1, "lifetime_ps": 52, "percent_of_heat": 4.1}, {"branch": 1, "at": "q = (1/13, 0, 0)", "equivalent_wavevectors": 6, "frequency_cm-1": 17, "speed_km_per_s": 3.1, "lifetime_ps": 52, "percent_of_heat": 4.1}, {"branch": 3, "at": "q = (1/13, 0, 0)", "equivalent_wavevectors": 6, "frequency_cm-1": 25, "speed_km_per_s": 4.6, "lifetime_ps": 23, "percent_of_heat": 3.9}, {"branch": 2, "at": "q = (1/13, 1/13, 0)", "equivalent_wavevectors": 12, "frequency_cm-1": 24, "speed_km_per_s": 3.0, "lifetime_ps": 31, "percent_of_heat": 3.8}, {"branch": 2, "at": "q = (2/13, 1/13, 0)", "equivalent_wavevectors": 24, "frequency_cm-1": 36, "speed_km_per_s": 2.6, "lifetime_ps": 14, "percent_of_heat": 2.0}, {"branch": 3, "at": "q = (2/13, 1/13, 0)", "equivalent_wavevectors": 24, "frequency_cm-1": 52, "speed_km_per_s": 3.2, "lifetime_ps": 8.7, "percent_of_heat": 2.0}, {"branch": 3, "at": "q = (1/13, 1/13, 1/13)", "equivalent_wavevectors": 8, "frequency_cm-1": 43, "speed_km_per_s": 3.9, "lifetime_ps": 14, "percent_of_heat": 1.7}], "heat_capacity_weighted_anharmonic_linewidth_percent_of_frequency": 4.7, "cubic_forces_at_classical_thermal_displacements_percent_of_harmonic": 19, "four_phonon_percent_of_heat_carrying_phonons_scattering": 14, "tunnelling_percent_of_conductivity": 11}, "structure": {"cell": {"a": 4.885}, "sites": [["Ca", "3c", 0, 0.5, 0.5], ["Bi", "1a", 0, 0, 0], ["N", "1b", 0.5, 0.5, 0.5]], "relaxed_in": "r²SCAN", "starting_structure": "a measured one from the Crystallography Open Database"}, "ground_state": {"method": "r²SCAN", "program": "dft", "energy_above_hull_meV_per_atom": 0, "magnetic_order": "none"}, "notes_on_the_results": {"notes": ["The conductivity would be 17% higher without four-phonon scattering, and 2% lower in the relaxation-time approximation.", "Our own correction for the longest sound waves, which phono3py's mesh samples poorly, gives 9% of the conductivity.", "Tunnelling isn't calculated again for the mean values without four-phonon scattering, with one isotope of each element and in grains, but is held at 0.28 W/(m K).", "By the fitted force constants, the lowest optical mode at Γ is 101 cm⁻¹, with 58% of its kinetic energy on Ca and 39% on Bi; and the lowest mode of the waves that double the cell, at X, is 65 cm⁻¹, moving the atoms mostly across the wavevector, with 99% of its kinetic energy on Bi.", "At 600 K its phonons are strongly damped. Heat then also shifts their frequencies, which is left out, and can change the value by a third or more.", "A separate calculation of its harmonic spectrum, by frozen waves, found no imaginary mode at its own wavevectors."]}, "run_times": {"this_property": ["Drawing of randomly displaced supercells: 1 s on 4 vCPUs (Intel Xeon).", "r²SCAN single point, 68 runs: from 9 s (20 atoms, 2×2×2 k-mesh) to 32 s (30 atoms, 12 k-points) on 4 vCPUs (AMD EPYC), summing to 24 min.", "r²SCAN single point, 10 runs (30 atoms): from 12 s (16 k-points) to 28 s (3×3×3 k-mesh) on 16 vCPUs (AMD EPYC), summing to 2.9 min.", "r²SCAN DFPT permittivity and Born charges with their ground state (5 atoms, 500 k-points, 2,916-point k-mesh for the density and further k-points of its own for the field's response): 71 s on 4 vCPUs (AMD EPYC).", "phono3py and FourPhonon, phonon Boltzmann transport with three-phonon scattering and randomly sampled four-phonon processes, after a fit of force constants to given forces (5 atoms, 2,197 three-phonon q-points): 1.7 min on 16 vCPUs (AMD EPYC).", "Together these used 2.9 vCPU-hours."]}}